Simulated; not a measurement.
{"formula": "Ag2ZnSiS4", "space_group": "Pc", "property": "orbital make-up of the electronic states", "method": {"name": "r²SCAN, with Löwdin's projections of the states", "program": "our DFT code", "known_error": "In our tests on 61 crystals, our DFT code and VASP agreed within 0.05 eV on a centre and 1 point on a share nine times in ten, but another choice of orbitals often changes a share by 10 to 60% of itself, and typically moves a centre by 0.1 eV, or by 0.3 for an early metal's d and 0.7 for a metal's p."}, "notes": ["Our DFT code projects the states on free atoms' orbitals, made orthogonal by Löwdin's method, and our own script averages over energy, so counts and shares are approximate.", "A shell's centre is the mean energy of the middle 80% of its filled states, over all its element's atoms, and its marks are the means around their 10% and 90% points. Its count includes its share of the bonds, so a formally empty shell has one too.", "In our tests against measurement (in arXiv:1505.05245 and arXiv:2007.11150), r²SCAN put the d states of Zn and Cd 1.6 to 3.2 eV too high.", "Energies are from the valence-band top, and states are counted down to −12 eV, or −17 for Zn 3d, Si 3p and S 3p. A shell may have gaps between its marks, so its centre is a mean and needn't be a level. Weight in a distant band can pull a mark far out, and the centre too.", "The shares of the highest filled and the lowest empty state are means over any states that are degenerate with them. Those within 0.3 eV can differ, since a flatter band nearby can outweigh that state.", "The remaining notes are on the crystal's structure and ground state.", "r²SCAN puts Cu's and Ag's filled d levels too high, so such a compound's gap is typically 0.6 to 1.1 eV too narrow, and can close."], "caution": "Some of these results are doubtful; see the notes after them.", "structure": {"cell": {"a": 6.427, "b": 6.551, "c": 10.162, "beta": 128.79}, "sites": [["Ag", "2a", 0, 0.1533, 0], ["Ag", "2a", 0.2337, 0.3202, 0.7472], ["Zn", "2a", 0.7421, 0.3143, 0.2419], ["Si", "2a", 0.4978, 0.1838, 0.4949], ["S", "2a", 0.1528, 0.1996, 0.4813], ["S", "2a", 0.4096, 0.3156, 0.2731], ["S", "2a", 0.6123, 0.1267, 0.0072], ["S", "2a", 0.8165, 0.3403, 0.7187]], "relaxed_in": "r²SCAN", "starting_structure": "a calculated one from the Materials Project"}, "values": {"filled_shells": {"Ag 4d": {"electrons_per_atom": 9.9, "centre_eV": -2.78, "lower_mark_eV": -4.1, "upper_mark_eV": -1.0}, "Zn 3d": {"electrons_per_atom": 10.0, "centre_eV": -6.59, "lower_mark_eV": -6.8, "upper_mark_eV": -5.7}, "Si 3p": {"electrons_per_atom": 2.2, "centre_eV": null, "lower_mark_eV": null, "upper_mark_eV": -2.4}, "S 3p": {"electrons_per_atom": 4.9, "centre_eV": -3.07, "lower_mark_eV": -6.1, "upper_mark_eV": -0.5}}, "shares_within_0.3_eV_of_the_valence_band_top_percent": {"S 3p": 66, "Ag 4d": 29, "Zn 3d": 1, "Si 3p": 1, "the rest": 3}, "shares_within_0.3_eV_of_the_conduction_band_bottom_percent": {"S 3p": 7, "the rest": 93}, "shares_of_the_highest_filled_state_percent": {"S 3p": 69, "Ag 4d": 27, "Zn 3d": 1, "the rest": 2}, "shares_of_the_lowest_empty_state_percent": {"S 3p": 2, "the rest": 98}}, "ground_state": {"method": "r²SCAN", "program": "our DFT code", "energy_above_hull_meV_per_atom": 0, "magnetic_order": "none"}, "notes_on_the_results": {"notes": ["Part of Si 3p lies far down, among the s bands, which pull its lower mark down to −13.2 eV, and can pull its centre too, which comes out at −7.26 eV, so neither is given as a value.", "The rest of the states lies in shells that aren't named, such as most elements' outer s, or in no orbital, as between the atoms. At the conduction-band bottom it is so large that the named shells are a poor description. Most metals' empty p shells aren't projected on, so their neighbours' counts and shares take in part of that weight."]}, "run_times": {"this_property": ["Our DFT code, r²SCAN single point with density of states (16 atoms, 4×4×4 k-mesh, 567-point k-mesh for the density of states): 37 s on 16 vCPUs (AMD EPYC)."]}}